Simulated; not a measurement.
{"fragment": "RhCp", "formula": "RhC5H5", "abbreviations": {"Cp": "cyclopentadienyl, C5H5"}, "face": "Rh(111)", "about": "Part of a network of reactions for the thermal atomic layer deposition of Rh on itself. The slab was cut from the crystal at rev-vdW-DF2's lattice (a = 3.811 Å), and is 6.6 Å thick, with its lowest 50% of atoms held. In rev-vdW-DF2's tests of this slab with Cl, CO and an adatom, a finer k-mesh than the energies' moved an energy of adsorption by up to 0.01 eV (0.6%), a wider cell (where the site was the same) by 0.04 eV (2.1%), and more held layers by 0.06 eV (3.0%), where the percentages are of those energies' mean size. The clean slab has no moment in rev-vdW-DF2, but r²SCAN+rVV10 has a magnetic state that is 3 meV an atom lower, which isn't used.", "method": "Plane-wave PAW DFT. rev-vdW-DF2 made the structures and vibrations, from starts that learned potentials proposed, and r²SCAN+rVV10, optB88-vdW and RPBE are single points on those structures. optB88-vdW is close kin to rev-vdW-DF2, so their agreement shows little, and RPBE has no dispersion, so it binds large fragments too weakly. A star marks what is adsorbed. Each fragment is alone in its cell on a clean face, where a film that grows is crowded and rough. Energies are electronic, with no zero-point energy unless they say so. The slab is Rh64, with its lowest 32 atoms held, in a cell of 1.01 nm² by 22.5 Å, with a dipole correction. Its k-mesh is 2×2 shifted for structures and 3×3 shifted for energies, which are extrapolated from a Gaussian smearing of 0.2 eV. Each energy had a search for lower electronic states. rev-vdW-DF2's also tested for a magnet, and the other methods have spin only where it found one. Free molecules and solids were relaxed in rev-vdW-DF2 too, in cells and meshes of their own, and each method has one cutoff for them and the slab. Atoms count as bonded within 1.22 times the sum of their covalent radii plus 0.1 Å, and hollows of different stacking aren't told apart. Wavenumbers are with the slab held still, so by the reduced mass the stretch of a bond to one of its atoms is too low, by up to about half where that atom is much the lighter.", "search": "The learned potential PET-MAD relaxed 112 starts, which were made by docking it at random sites. It then tried 96 changes to the lowest. Another learned potential relaxed 144 more starts. DFT relaxed 3 of the proposed structures.", "known_errors": ["Against 9 binding energies of H, O and small molecules on Ru, Rh and Ir, derived from measurements, the mean absolute error was 0.33 eV (29% of the mean size) in rev-vdW-DF2, 0.49 (43%) in r²SCAN+rVV10, 0.33 (29%) in optB88-vdW and 0.29 (25%) in RPBE. In rev-vdW-DF2, all of them were too strong. RPBE's error is mostly that of NH₃ and two alkanes, which it binds too weakly or not at all. In rev-vdW-DF2, 7 differences between them of over 0.2 eV (0.61 on average) were 25% off, and 100% had the right sign. So rev-vdW-DF2 missed our pass mark (0.2 eV and 25%, with differences under 50% off and 85% right in sign). Trends between faces are barely tested. No measured case had a halogen, a precursor or a large ligand, or was on Mo or a compound.", "In all 26 whole reactions that were checked against tabulated enthalpies (of metal halides, carbonyls and RuO₄), all four methods put the way from the gaseous precursor to the film too far uphill, by a mean 1.6 to 1.9 eV a molecule (47% to 57% of the mean size). Their spread doesn't show this error, and how it's shared among the steps is unknown.", "A random 75 early fragments were searched again, about three times as hard and from another seed. In rev-vdW-DF2 that found a state over 0.1 eV lower (3% of a mean formation energy) in 6 of them, by at most 0.8 eV. The larger ones among them had had about 50 to 65 starts on PET-MAD, where later ones have 112."], "formation_energy_eV": {"reaction": "Rh(solid) + 5 CH4(g) → Rh(Cp)* + 7.5 H2(g)", "rev-vdW-DF2": 5.08, "r²SCAN+rVV10": 5.62, "optB88-vdW": 5.03, "RPBE": 6.22, "range": "1.19 eV, 22% of their mean size (0.59 eV without RPBE)", "signs": "agree"}, "in_rev-vdW-DF2": {"bonded": "Rh to 3 Rh", "bonds_to_the_slab_Å": {"Rh1–Rh(s)": [2.52, 2.53, 2.53]}, "own_bonds_Å": {"Rh1–C2": 2.21, "Rh1–C4": 2.21, "C2–C4": 1.43, "Rh1–C6": 2.21, "C4–C6": 1.43, "Rh1–C8": 2.21, "C6–C8": 1.43, "Rh1–C10": 2.21, "C2–C10": 1.43, "C8–C10": 1.43}, "bader_charge_e": 0.26, "bader_charges_e": {"Rh1": 0.25, "C2": -0.07, "C4": -0.08, "C6": -0.07, "C8": -0.07, "C10": -0.08}, "work_function_eV": {"clean": 5.43, "with_it": 4.43}, "d_band_centre_of_the_bonded_atoms_when_clean_eV": -1.77, "largest_move_of_a_slab_atom_Å": 0.09, "wavenumbers_cm-1": "34 43 46 85 87 139 315 321 332 546 547 786 800 800 806 810 879 879 988 990 1038 1040 1098 1245 1329 1329 1399 1400 3136 3139 3149 3152 3160", "poses_and_their_eV_above_it_on_the_structures_mesh": [["Rh to 3 Rh", 0.0], ["Rh to 3 Rh", 0.08]], "structure_Å": "Rh1 0.00 0.00 1.95; C2 0.95 -0.79 3.78; H3 1.79 -1.48 3.74; C4 1.05 0.65 3.79; H5 1.96 1.23 3.76; C6 -0.29 1.18 3.80; H7 -0.55 2.23 3.78; C8 -1.20 0.07 3.80; H9 -2.29 0.15 3.79; C10 -0.44 -1.14 3.79; H11 -0.84 -2.15 3.77; Rh(s) -1.43 -0.80 0.02; Rh(s) 1.40 -0.81 0.02; Rh(s) -0.03 1.64 0.02"}, "run_times": ["a search for a fragment's poses with the learned potential PET-MAD (75 atoms): 527 s on 16 vCPUs (AMD EPYC).", "relaxations with a learned potential, and not DFT (75 atoms): 18 s on one shared H100.", "rev-vdW-DF2 relaxation of a slab, 4 runs (64 to 75 atoms): 27 to 383 s each on 16 vCPUs (AMD EPYC).", "rev-vdW-DF2 single point on a slab, with a search for lower electronic states, 3 runs (64 to 75 atoms): 21 to 320 s each on 16 vCPUs (AMD EPYC).", "r²SCAN+rVV10 single point on a slab, with a search for lower electronic states, 2 runs (64 to 75 atoms): 103 to 149 s each on 16 vCPUs (AMD EPYC).", "optB88-vdW single point on a slab, with a search for lower electronic states, 2 runs (64 to 75 atoms): 43 to 64 s each on 16 vCPUs (AMD EPYC).", "RPBE single point on a slab, with a search for lower electronic states, 2 runs (64 to 75 atoms): 26 to 52 s each on 16 vCPUs (AMD EPYC).", "rev-vdW-DF2 force constants of an adsorbate by finite differences in the DFT code, 2 runs (75 atoms): 477 to 487 s each on 16 vCPUs (AMD EPYC)."]}